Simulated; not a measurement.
{"formula": "Ca3SF3", "space_group": "R-3", "property": "electric field gradients and quadrupole couplings", "method": {"name": "r²SCAN", "program": "dft", "known_error": "In our tests on 74 crystals, 83 quadrupole couplings of various elements lay typically 10% from the measured ones, and within 25% four times in five, though small ones can be far off."}, "notes": ["The gradients are for atoms at rest. Vzz is the tensor's principal value of largest size. A coupling is the size of eQVzz/h, for the isotope's tabulated quadrupole moment Q (Stone, IAEA, INDC(NDS)-0833, 2021).", "The remaining notes are on the crystal's structure and ground state.", "The gap in r²SCAN is typically 20 to 30% too narrow, by our tests."], "structure": {"cell": {"a": 6.733, "c": 19.457}, "sites": [["Ca", "18f", -0.0001, 0.3288, 0.4142], ["S", "6c", 0, 0, 0.1666], ["F", "18f", -0.0001, 0.3331, 0.6267]], "relaxed_in": "r²SCAN", "starting_structure": "a calculated one from the Alexandria database"}, "values": {"sites": {"Ca": {"Vzz_1e21_V_per_m2": 1.28, "asymmetry": 0.21, "isotope": "43Ca", "quadrupole_coupling_size_MHz": 1.26, "highest_NQR_line_MHz": 0.268}, "S": {"Vzz_1e21_V_per_m2": 0.84, "asymmetry": 0.0, "Vzz_axis": "along c", "isotope": "33S", "quadrupole_coupling_size_MHz": 1.41, "highest_NQR_line_MHz": 0.705}, "F": {"Vzz_1e21_V_per_m2": -0.96, "asymmetry": 0.43}}}, "ground_state": {"method": "r²SCAN", "program": "dft", "energy_above_hull_meV_per_atom": 69, "magnetic_order": "none"}, "notes_on_the_results": {"notes": ["By Löwdin's projections, S's p orbital along the axis of Vzz holds 1.65 electrons, and the two across it 1.66 each on average. These counts move charge from anions to cations, so they compare only between sites with like neighbours, and to about 0.03 electron. In our tests an imbalance of under 0.2 electron followed the gradient poorly."]}, "run_times": {"this_property": ["r²SCAN single point with electric field gradients (14 atoms, 196 k-points): 13 s on 4 vCPUs (AMD EPYC).", "r²SCAN single point (14 atoms, 196 k-points): 19 s on 4 vCPUs (AMD EPYC).", "Together these used 2.1 vCPU-minutes."]}}